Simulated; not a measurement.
{"formula": "Li2SO4", "space_group": "P2_1/c", "property": "large polarons", "method": {"name": "r²SCAN, by Fröhlich's model and Feynman's solution of it, from the band masses, the Born charges and the vibrations at Γ", "program": "dft", "known_error": "In our tests on six simple semiconductors and halides, the electrons' coupling lay within 20% of the value that follows from measurements in five (listed by Devreese, arXiv:cond-mat/0004497) and was half of it in CuCl (whose measured phonon we took from memory), and holes, edges of d or f bands and compounds of Pb, Bi or Po weren't tested."}, "notes": ["Masses are in electron masses, at the polar phonons' energy from each band edge, and α is the Fröhlich coupling. The model leaves out short-range forces, which can trap a carrier whatever its α.", "Here k is in the reciprocal vectors of the cell that is given.", "The remaining notes are on the crystal's structure and ground state.", "The gap in r²SCAN is typically 20 to 30% too narrow, by our tests."], "caution": "Some of these results are doubtful; see the notes after them.", "values": {"electron_frohlich_coupling": 2.44, "electron_polaron_binding_meV": 206, "electron_polaron_mass_m_e": 1.0, "hole_frohlich_coupling": null, "hole_polaron_binding_meV": null, "hole_polaron_mass_m_e": null, "mean_longitudinal_polar_phonon_meV": 82}, "structure": {"cell": {"a": 8.441, "b": 4.949, "c": 8.208, "beta": 107.82}, "sites": [["Li", "4e", 0.1199, 0.0708, 0.2998], ["Li", "4e", 0.3713, 0.0762, 0.0621], ["S", "4e", 0.248, 0.5649, 0.1866], ["O", "4e", 0.1003, 0.0521, 0.7224], ["O", "4e", 0.2247, 0.6409, 0.6577], ["O", "4e", 0.2718, 0.0646, 0.5335], ["O", "4e", 0.3948, 0.5089, 0.3361]], "relaxed_in": "r²SCAN", "starting_structure": "a measured one from the Crystallography Open Database"}, "ground_state": {"method": "r²SCAN", "program": "dft", "energy_above_hull_meV_per_atom": 0, "magnetic_order": "none"}, "notes_on_the_results": {"notes": ["ε∞ is 2.19 and ε₀ is 4.42, and 1/ε∞ − 1/ε₀, as a mean over directions, is 0.229. The longitudinal polar modes that screen most lie between 57 and 152 meV.", "Electrons, at Γ: the conductivity mass is 0.64, and α uses ⟨√m⟩² = 0.64. Summed over the polar modes, α is 2.44, and with a mean phonon of 82 meV the length √(ħ/2mω) is 8.5 Å. The polaron is bound by 206 meV, and its mass is 1.0.", "Holes, at the zone-boundary point k = (0.5, 0, 0): the conductivity mass is 10, and α uses ⟨√m⟩² = 17. Summed over the polar modes, α is 12.68, and with a mean phonon of 82 meV the length √(ħ/2mω) is 1.6 Å. The polaron is bound by 1630 meV, and its mass is 12000. With the band's anisotropy, the coupling is taken to add to the polaron's mass as α = 16.33 would in a round band. By direction and band, the masses run from about 6.8 to 66 or more, so one mass stands for them only roughly. The polaron's binding and mass are unsure, since so strongly coupled a carrier may well trap itself and hop, which a large polaron's model doesn't describe. None of these numbers for the holes counts as a value, since in r²SCAN another valley at a point near k = (0.5, 0.44, 0), or a flat stretch of the band, lies within 0.05 eV of their edge, and the model leaves that out.", "The remaining notes are on the crystal's structure and ground state.", "Only estimates put some other structures of this formula higher, so one may still be lower. They rest partly on a stored DFT result in the DFT code's r²SCAN+rVV10, shifted by a fit to the scale of the DFT code's r²SCAN, and partly on a structure that a learned potential relaxed, and DFT didn't."]}, "run_times": {"this_property": ["r²SCAN DFPT Γ-point phonons, permittivity and Born charges with their ground state (28 atoms, 32 k-points, further k-points of its own for the field's response): 43 s on 16 vCPUs (AMD EPYC).", "r²SCAN single point with band energies, 3 runs (28 atoms, 32 k-points): from 8 s (bands at 24 k-points) to 16 s (bands at 105 k-points) on 16 vCPUs (AMD EPYC), summing to 38 s.", "Together these used 22 vCPU-minutes."]}}